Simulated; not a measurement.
{"formula": "ScAgAuZn", "space_group": "F-43m", "property": "relaxed structure and formation energy", "method": {"name": "r²SCAN", "program": "our DFT code", "known_error": "On alloys and other crystals with few anions or none in our tests, it missed measured formation enthalpies by 0.05 eV per atom and volumes by 1.5% on average. Its competing phases and elements may have used any of our builds. Put on one zero, their energies agreed within 0.13 meV per atom in nine of ten, but about one magnetic run in fifty ended in another state."}, "notes": ["A learned potential took the relaxation's first steps, and DFT finished it. No distortion of lower symmetry was looked for, except any that an order of spins or orbitals brings, so the crystal may be unstable against one.", "The values with spin–orbit coupling rest on a further run, with no atom moved. All the others leave it out. In our tests on six compounds, our DFT code and VASP differed by 0.01 eV per atom on average in the coupling's effect on the formation energy.", "The hull is built from a list of measured and predicted phases of these elements, in the same method. Most of those were relaxed by a learned potential and then loosely by DFT, which in a few left the potential's cell as it was.", "In our tests the cohesive energies of 22 transition metals missed by 0.4 eV per atom on average, and a compound carries its elements' errors in proportion.", "The states at the Fermi level are averaged over about 0.1 eV.", "The formation energy is relative to hcp Sc (ferromagnetic in r²SCAN, unlike the real metal; the moments lower that metal by about 40 meV per Sc atom), fcc Ag, fcc Au and hcp Zn.", "Our list of phases has no other structure of this formula, so none was compared."], "structure": {"cell": {"a": 6.518}, "sites": [["Sc", "4a", 0, 0, 0], ["Ag", "4c", 0.25, 0.25, 0.25], ["Au", "4d", 0.75, 0.75, 0.75], ["Zn", "4b", 0.5, 0.5, 0.5]], "relaxed_in": "r²SCAN", "before_relaxation": {"source": "a calculated one from the Open Quantum Materials Database", "space_group": "F-43m", "cell": {"a": 6.581}, "sites": [["Sc", "4a", 0, 0, 0], ["Ag", "4c", 0.25, 0.25, 0.25], ["Au", "4d", 0.75, 0.75, 0.75], ["Zn", "4b", 0.5, 0.5, 0.5]]}}, "values": {"formation_energy_eV_per_atom": -0.452, "energy_above_hull_meV_per_atom": 51, "cohesive_energy_eV_per_atom": 3.4, "band_gap_eV": 0.0, "states_at_fermi_level_per_eV_per_atom": 0.51, "unenhanced_sommerfeld_coefficient_mJ_per_K2_per_mol_of_atoms": 1.2, "density_g_per_cm3": 9.96, "volume_Å3_per_atom": 17.31, "magnetic_order": "none", "formation_energy_with_spin_orbit_eV_per_atom": -0.467, "band_gap_with_spin_orbit_eV": 0.0, "states_at_fermi_level_with_spin_orbit_per_eV_per_atom": 0.49, "dimensions_of_bonding": 3, "is_polar": false, "nearest_neighbours_Å": {"Ag–Zn": 2.82, "Sc–Ag": 2.82, "Sc–Au": 2.82}, "neighbours": {"Sc": "4 Ag at 2.82 Å, 4 Au at 2.82 Å and 6 Zn at 3.26 Å", "Ag": "4 Sc at 2.82 Å, 4 Zn at 2.82 Å and 6 Au at 3.26 Å", "Au": "4 Sc at 2.82 Å, 4 Zn at 2.82 Å and 6 Ag at 3.26 Å", "Zn": "4 Ag at 2.82 Å, 4 Au at 2.82 Å and 6 Sc at 3.26 Å"}, "lowest_mixture_of_other_formulas": [{"formula": "ScAuZn", "space_group": "P-62m", "share_of_atoms": 0.75, "formation_energy_eV_per_atom": -0.669, "structure_is_from": "OQMD"}, {"formula": "Ag", "share_of_atoms": 0.25}], "energy_above_that_mixture_meV_per_atom": 51}, "notes_on_the_results": {"notes": ["No lower state came from starting with parallel or opposed spins."]}, "run_times": {"relaxation_and_ground_state": ["The learned potential PET-MAD, first guess at the structure, which DFT may not use (4 atoms): 11 s on 4 vCPUs (AMD EPYC).", "Our DFT code, r²SCAN single point, 7 runs: from 4 s (4 atoms, 8×8×8 k-mesh, light settings) to 33 s (8 atoms, 256 k-points, spin-polarised, light settings) on 4 vCPUs, summing to 68 s.", "Our DFT code, r²SCAN relaxation, 2 runs (4 atoms, 4 steps): 7 s (8×8×8 k-mesh) and 11 s (15×15×15 k-mesh) on 4 vCPUs (AMD EPYC).", "Our DFT code, r²SCAN single point with band energies (4 atoms, 9×9×9 k-mesh, bands at 108 k-points): 6 s on 4 vCPUs (AMD EPYC).", "Our DFT code, r²SCAN single point with density of states (4 atoms, 2,000 k-points): 7 s on 4 vCPUs (AMD EPYC).", "Our DFT code, r²SCAN+SOC single point with density of states (4 atoms, 2,000 k-points): 7 s on 16 vCPUs (AMD EPYC).", "Together these used 9.2 vCPU-minutes."]}}